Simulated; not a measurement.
{"formula": "Ti3Nb3Pt2", "space_group": "R32", "property": "optical response and colour of a metal", "method": {"name": "r²SCAN", "program": "dft", "known_error": "In our tests on 21 metals, its reflectance near 633 nm missed the measured one by 4 percentage points in the median, but by 19 to 28 in copper, TiN and AuAl₂, and in an earlier test by 38 in VN."}, "notes": ["The spectrum is that of independent particles, without local fields or spin–orbit coupling. The free electrons' damping isn't calculated, but taken as 0.1 eV. The transitions between bands are smeared by 0.1 eV, and their lifetimes, which would smooth peaks and dips, are left out.", "A reflectance is a flat surface's at normal incidence, and the colour is that of its mirror reflection in daylight. They and ε are means over polarisations. The film is free-standing and has that mean ε, and the sunlight is AM1.5G. The sphere is far smaller than the wavelength, and a value for a range is a mean over photon energy.", "The lowest plasmon is taken as the first energy at which ε₁ rises through zero with an ε₂ under 2, or under 5 if that zero is sharp. The strongest peak of energy loss can lie far higher. Over 8 eV ε₁ often grazes zero, so the plasmon can be many eV wide, and another zero could have counted. Its energy hasn't been tested against measurement."], "structure": {"cell": {"a": 7.197, "c": 8.837}, "sites": [["Ti", "9d", 0.2465, 0, 0], ["Nb", "9e", 0.7472, 0, 0.5], ["Pt", "6c", 0, 0, 0.2488]], "relaxed_in": "r²SCAN", "starting_structure": "a calculated one from the Open Quantum Materials Database"}, "values": {"unscreened_plasma_energy_of_free_electrons_eV": 3.5, "polarisation_of_plasmon_and_onset": "none, as they are those of the mean ε", "lowest_plasmon_eV": 13.57, "interband_onset_eV": null, "reflectance_percent": {"450 nm": 62, "550 nm": 69, "633 nm": 67, "650 nm": 66}, "permittivity_at_633_nm": {"ε1": -6.8, "ε2": 38}, "interband_ε2": {"0.5 eV": 84, "0.75 eV": 57, "1 eV": 57, "1.25 eV": 59, "1.5 eV": 50, "2 eV": 38, "3 eV": 13, "5 eV": 13}, "plasmonic_quality_−ε1/ε2_at_633_nm": 0.18, "colour_CIELAB": {"L*": 86, "a*": -1, "b*": 4, "C*": 5}, "sunlight_absorbed_by_an_opaque_piece_percent": 34, "daylight_through_a_10_nm_film_percent": 14, "width_of_hyperbolic_range_eV": 0.0, "absorption_of_a_small_sphere_in_water_um2_per_um3": {"400 to 700 nm": 12, "700 to 1350 nm": 2.7}, "mean_interband_ε2_from_800_to_2500_nm": 59}, "ground_state": {"method": "r²SCAN", "program": "dft", "energy_above_hull_meV_per_atom": 0, "magnetic_order": "none"}, "notes_on_the_results": {"notes": ["The mean ε₁ first rises through zero at 0.32 eV, but with an ε₂ of 122 that is too damped to count as a plasmon. The lowest zero that is sharp, or has little loss, is the plasmon at 13.57 eV.", "Up to 8 eV, the mean ε₂ of the transitions between bands has local peaks of 97 at 0.4 eV and 14 at 4.7 eV. It is already over 1 at 0.3 eV, the lowest energy that is looked at, so no onset is given. A clear window, in which it stays under 1 just above the plasmon, is looked for only where the plasmon lies under 5 eV.", "The absorption of a small sphere of it in water has no strong, clear peak between 0.5 and 5 eV, but rises to 40 μm² per μm³ by 5 eV. The sphere's plasmon needs ε₁ near −3.5 and a small ε₂.", "From 4.01 eV to 4.15 eV, ε₁ is negative for one polarisation and positive for another, and that is the widest of several such stretches. But to count as hyperbolic it has to be larger in size than ε₂ in both, and no such range is 0.05 eV wide. Within that stretch it comes nearest at 4.08 eV, where ε is 0.64 + 12i across c and −0.27 + 13i along c."]}, "run_times": {"this_property": ["r²SCAN single point with independent-particle optics (8 atoms, 500 k-points, 137 bands, k·p interpolation between the k-points): 1.8 min on 4 vCPUs (AMD EPYC)."]}}